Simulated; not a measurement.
{"formula": "MgCo6Zn6", "space_group": "Immm", "property": "orbital make-up of the electronic states", "method": {"name": "r²SCAN, with Löwdin's projections of the states", "program": "our DFT code", "known_error": "In our tests on 61 crystals, our DFT code and VASP agreed within 0.05 eV on a centre and 1 point on a share nine times in ten, but another choice of orbitals often changes a share by 10 to 60% of itself, and typically moves a centre by 0.1 eV, or by 0.3 for an early metal's d and 0.7 for a metal's p."}, "notes": ["Our DFT code projects the states on free atoms' orbitals, made orthogonal by Löwdin's method, and our own script averages over energy, so counts and shares are approximate.", "A shell's centre is the mean energy of the middle 80% of its filled states, over all its element's atoms, and its marks are the means around their 10% and 90% points. Its count includes its share of the bonds, so a formally empty shell has one too.", "In our tests against measurement (in arXiv:1505.05245 and arXiv:2007.11150), r²SCAN put the d states of Zn and Cd 1.6 to 3.2 eV too high.", "Energies are from the Fermi level, and states are counted down to −12 eV, or −17 for Zn 3d. A shell may have gaps between its marks, so its centre is a mean and needn't be a level. Weight in a distant band can pull a mark far out, and the centre too.", "Densities of states are of both spins, and are converged to about 5%, except beside narrow peaks and in dips. Those at the Fermi level are averaged over about 0.1 eV, so beside a steep edge they take in its tail.", "The rest of the states lies in shells that aren't named, such as most elements' outer s, or in no orbital, as between the atoms. Most metals' empty p shells aren't projected on, so their neighbours' counts and shares take in part of that weight.", "The remaining notes are on the crystal's structure and ground state.", "r²SCAN puts the magnetic metals Cr, Fe and Co too low in energy beside many of their compounds, so one that has been made can seem unstable, most of all where that element is among its competing phases.", "r²SCAN can give a metal moments that are too large, or that the real one lacks, and can choose the wrong order."], "values": {"filled_shells": {"Co 3d": {"electrons_per_atom": 7.9, "centre_eV": -2.41, "lower_mark_eV": -4.3, "upper_mark_eV": -0.8}, "Zn 3d": {"electrons_per_atom": 10.0, "centre_eV": -7.44, "lower_mark_eV": -7.8, "upper_mark_eV": -7.0}}, "states_at_the_fermi_level_per_eV_per_atom": 0.39, "mean_states_per_eV_per_atom_in_ranges_from_the_fermi_level": {"−1.5 to 0 eV": 0.72, "−0.3 to 0 eV": 0.42, "0 to 0.3 eV": 0.36, "0 to 1.5 eV": 0.62}, "shares_at_the_fermi_level_percent": {"Co 3d": 66, "Zn 3d": 1, "the rest": 33}, "states_at_the_fermi_level_per_eV_per_atom_of_its_element": {"Co 3d": 0.56, "Zn 3d": 0.006}}, "structure": {"cell": {"a": 4.837, "b": 8.446, "c": 8.38}, "sites": [["Mg", "2a", 0, 0, 0], ["Co", "4h", 0, 0.259, 0.5], ["Co", "8k", 0.25, 0.25, 0.25], ["Zn", "4g", 0, 0.3267, 0], ["Zn", "4i", 0, 0, 0.344], ["Zn", "4j", 0.5, 0, 0.1856]], "relaxed_in": "r²SCAN", "starting_structure": "a calculated one from the Alexandria database"}, "ground_state": {"method": "r²SCAN", "program": "our DFT code", "energy_above_hull_meV_per_atom": 48, "magnetic_order": "ferromagnetic"}, "notes_on_the_results": {"notes": ["Within 1.5 eV of the Fermi level the density of states, per eV and atom and averaged over about 0.1 eV, is highest (0.97) at the lower end of that range. Within 1.5 eV of the Fermi level it is lowest (0.35) at +0.20 eV."]}, "run_times": {"this_property": ["Our DFT code, r²SCAN single point with density of states (13 atoms, 9×9×9 k-mesh, 16×16×16 k-mesh for the density of states, spin-polarised): 3.4 min on 16 vCPUs (Intel Xeon)."]}}